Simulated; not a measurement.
{"formula": "LaMgPt2Si2", "space_group": "P-3m1", "property": "electric field gradients and quadrupole couplings", "method": {"name": "r²SCAN", "program": "dft", "known_error": "These runs use's own PAW data, which differ from the ground state's."}, "notes": ["The gradients are for atoms at rest. Vzz is the tensor's principal value of largest size. A coupling is the size of eQVzz/h, for the isotope's tabulated quadrupole moment Q (Stone, IAEA, INDC(NDS)-0833, 2021).", "Spin–orbit coupling is left out, which can move the gradients at and beside Pt. In our tests it moved some heavy elements' by next to nothing, and Bi's in Bi₂Se₃ by over half.", "We haven't compared a gradient at Pt with measurement, so the known error doesn't cover it."], "caution": "Some of these results are doubtful; see the notes after them.", "structure": {"cell": {"a": 4.261, "c": 7.154}, "sites": [["La", "1a", 0, 0, 0], ["Mg", "1b", 0, 0, 0.5], ["Pt", "2d", "1/3", "2/3", 0.3127], ["Si", "2d", "1/3", "2/3", 0.6976]], "relaxed_in": "r²SCAN", "starting_structure": "a calculated one from the Alexandria database"}, "values": {"sites": {"La": {"Vzz_1e21_V_per_m2": -4.28, "asymmetry": 0.0, "isotope": "139La", "quadrupole_coupling_size_MHz": 21.3, "highest_NQR_line_MHz": 4.57}, "Mg": {"Vzz_1e21_V_per_m2": 0.71, "asymmetry": 0.0, "isotope": "25Mg", "quadrupole_coupling_size_MHz": 3.39, "highest_NQR_line_MHz": 1.02}, "Pt": {"Vzz_1e21_V_per_m2": 19.6, "asymmetry": 0.0, "Vzz_axis": "along c (towards a neighbouring Si)"}, "Si": {"Vzz_1e21_V_per_m2": 3.49, "asymmetry": 0.0}}}, "ground_state": {"method": "r²SCAN", "program": "dft", "energy_above_hull_meV_per_atom": 27, "magnetic_order": "none"}, "notes_on_the_results": {"notes": ["By Löwdin's projections in the DFT code, Pt's d orbitals hold 9.06 electrons, and dxy + dx²−y² − (dxz + dyz)/2 − dz² is −0.04, with z along the axis of Vzz. These counts move charge from anions to cations, so they compare only between sites with like neighbours, and to about 0.03 electron. A positive imbalance makes Vzz more positive, but uneven p orbitals, which aren't counted, often outweigh it.", "The gradient at Pt is what is left of large parts that cancel.", "At La, Mg and Si, a coarser mesh of k-points may change the gradient by up to a quarter, or by 0.04 × 10²¹ V/m² where it is small."]}, "run_times": {"this_property": ["r²SCAN single point with electric field gradients (6 atoms, 4,356 k-points): 3.1 min on 4 vCPUs (Intel Xeon).", "r²SCAN single point with electric field gradients on a coarser k-mesh as a check (6 atoms, 2,025 k-points): 38 s on 4 vCPUs (Intel Xeon).", "r²SCAN single point (6 atoms, 972 k-points): 18 s on 4 vCPUs (AMD EPYC).", "Together these used 16 vCPU-minutes."]}}